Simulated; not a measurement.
{"series": "recombinative desorption, as the reaction changes (crystal: Ge; face: (001)-2×1; cover of the other sites: none; site: neighbouring atoms of two dimers in one row; a guest atom: with one As atom as the first atom's partner in its dimer)", "what_changes": "the reaction", "about": "These values are gathered from the members' own records, and the series may have further members that aren't given here. A pair of members is compared in the methods that have both. The methods disagree on it if two put it in opposite orders, each by more than any stated margin, and it's otherwise too close to tell if one is within that margin. Signs are counted likewise. A percentage is null where the mean size is within the margin. Agreement between methods doesn't show that they're right.", "quantities": [{"quantity": "the largest rise on the whole way from the reactants to the products, any desorption included, in eV", "methods_and_checks": ["Plane-wave PAW DFT on slabs in the DFT code, with no zero-point terms. A learned potential proposed the structures, r²SCAN+rVV10 converged them, and any other method is a single point on those. This sort of step missed our check against measurements. Against 6 measured barriers to the desorption of H₂ from Si, Ge and diamond, and of HCl and HBr from Ge, with zero-point terms added and the lowest of our mechanisms for each, r²SCAN+rVV10 was off by 0.33 eV on average (15% of their mean size), and too high in 4. On the same structures the error was 0.34 eV (15%) in HSE06-D3(BJ), 0.43 eV (19%) in rev-vdW-DF2, 0.49 eV (21%) in RPBE. Of 8 differences over 0.3 eV between those cases, r²SCAN+rVV10 had the right sign in 8, and was off by 0.63 eV (39%) on average. Most of the references rest on desorption peaks with an assumed prefactor, and are uncertain by about 15%. The largest misses, on diamond, are each for one mechanism. RPBE has no dispersion term, so can put a state that dispersion binds, as it does a large adsorbed molecule, far too high. The methods' agreement is therefore also counted without it."], "members": [{"member": "Cl* + H* → HCl(g), at neighbouring atoms of two dimers in one row (Ge–Cl and Ge–H)", "note": "No saddle was found.", "r²SCAN+rVV10": 2.05, "HSE06-D3(BJ)": 2.01, "rev-vdW-DF2": 1.67, "RPBE": 1.39}, {"member": "H* + H* → H₂(g), at neighbouring atoms of two dimers in one row (Ge–H and Ge–H)", "r²SCAN+rVV10": 1.63, "HSE06-D3(BJ)": 1.7, "rev-vdW-DF2": 1.32, "RPBE": 1.38}], "agreement": {"margin": 0.03, "all methods but RPBE": {"on_each_member's_sign": {"agree": 2, "disagree": 0}, "on_each_pair's_order": {"agree": 1, "disagree": 0}}, "all methods": {"on_each_member's_sign": {"agree": 2, "disagree": 0}, "on_each_pair's_order": {"agree": 0, "disagree": 0, "too_close_to_tell": 1}}, "HSE06-D3(BJ) against r²SCAN+rVV10": {"on_each_member's_sign": {"agree": 2, "disagree": 0}, "on_each_pair's_order": {"agree": 1, "disagree": 0}, "mean_difference": 0.015, "mean_absolute_difference_as_percent_of_the_mean_size": 3.0, "mean_absolute_difference_in_changes_between_members_as_percent_of_their_mean_size": 26.2}, "rev-vdW-DF2 against r²SCAN+rVV10": {"on_each_member's_sign": {"agree": 2, "disagree": 0}, "on_each_pair's_order": {"agree": 1, "disagree": 0}, "mean_difference": -0.345, "mean_absolute_difference_as_percent_of_the_mean_size": 18.7, "mean_absolute_difference_in_changes_between_members_as_percent_of_their_mean_size": 16.7}, "RPBE against r²SCAN+rVV10": {"on_each_member's_sign": {"agree": 2, "disagree": 0}, "on_each_pair's_order": {"agree": 0, "disagree": 0, "too_close_to_tell": 1}, "mean_difference": -0.455, "mean_absolute_difference_as_percent_of_the_mean_size": 24.7, "mean_absolute_difference_in_changes_between_members_as_percent_of_their_mean_size": 97.6}}}, {"quantity": "the reaction energy, in eV", "methods_and_checks": ["Plane-wave PAW DFT on slabs in the DFT code, with no zero-point terms. A learned potential proposed the structures, r²SCAN+rVV10 converged them, and any other method is a single point on those. This sort of step missed our check against measurements. Against 6 measured barriers to the desorption of H₂ from Si, Ge and diamond, and of HCl and HBr from Ge, with zero-point terms added and the lowest of our mechanisms for each, r²SCAN+rVV10 was off by 0.33 eV on average (15% of their mean size), and too high in 4. On the same structures the error was 0.34 eV (15%) in HSE06-D3(BJ), 0.43 eV (19%) in rev-vdW-DF2, 0.49 eV (21%) in RPBE. Of 8 differences over 0.3 eV between those cases, r²SCAN+rVV10 had the right sign in 8, and was off by 0.63 eV (39%) on average. Most of the references rest on desorption peaks with an assumed prefactor, and are uncertain by about 15%. The largest misses, on diamond, are each for one mechanism. RPBE has no dispersion term, so can put a state that dispersion binds, as it does a large adsorbed molecule, far too high. The methods' agreement is therefore also counted without it."], "members": [{"member": "Cl* + H* → HCl(g), at neighbouring atoms of two dimers in one row (Ge–Cl and Ge–H)", "r²SCAN+rVV10": 2.05, "HSE06-D3(BJ)": 2.01, "rev-vdW-DF2": 1.67, "RPBE": 1.39}, {"member": "H* + H* → H₂(g), at neighbouring atoms of two dimers in one row (Ge–H and Ge–H)", "r²SCAN+rVV10": 1.31, "HSE06-D3(BJ)": 1.3, "rev-vdW-DF2": 0.88, "RPBE": 0.76}], "agreement": {"margin": 0.03, "all methods but RPBE": {"on_each_member's_sign": {"agree": 2, "disagree": 0}, "on_each_pair's_order": {"agree": 1, "disagree": 0}}, "all methods": {"on_each_member's_sign": {"agree": 2, "disagree": 0}, "on_each_pair's_order": {"agree": 1, "disagree": 0}}, "HSE06-D3(BJ) against r²SCAN+rVV10": {"on_each_member's_sign": {"agree": 2, "disagree": 0}, "on_each_pair's_order": {"agree": 1, "disagree": 0}, "mean_difference": -0.025, "mean_absolute_difference_as_percent_of_the_mean_size": 1.5, "mean_absolute_difference_in_changes_between_members_as_percent_of_their_mean_size": 4.1}, "rev-vdW-DF2 against r²SCAN+rVV10": {"on_each_member's_sign": {"agree": 2, "disagree": 0}, "on_each_pair's_order": {"agree": 1, "disagree": 0}, "mean_difference": -0.405, "mean_absolute_difference_as_percent_of_the_mean_size": 24.1, "mean_absolute_difference_in_changes_between_members_as_percent_of_their_mean_size": 6.8}, "RPBE against r²SCAN+rVV10": {"on_each_member's_sign": {"agree": 2, "disagree": 0}, "on_each_pair's_order": {"agree": 1, "disagree": 0}, "mean_difference": -0.605, "mean_absolute_difference_as_percent_of_the_mean_size": 36.0, "mean_absolute_difference_in_changes_between_members_as_percent_of_their_mean_size": 14.9}}}]}